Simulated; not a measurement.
{"formula": "HfTa2Nb", "space_group": "Immm", "property": "optical response and colour of a metal", "method": {"name": "r²SCAN", "program": "dft", "known_error": "In our tests on 21 metals, its reflectance near 633 nm missed the measured one by 4 percentage points in the median, but by 19 to 28 in copper, TiN and AuAl₂, and in an earlier test by 38 in VN."}, "notes": ["The spectrum is that of independent particles, without local fields or spin–orbit coupling. The free electrons' damping isn't calculated, but taken as 0.1 eV. The transitions between bands are smeared by 0.1 eV, and their lifetimes, which would smooth peaks and dips, are left out.", "A reflectance is a flat surface's at normal incidence, and the colour is that of its mirror reflection in daylight. They and ε are means over polarisations. The film is free-standing and has that mean ε, and the sunlight is AM1.5G. The sphere is far smaller than the wavelength, and a value for a range is a mean over photon energy. The dip is the lowest clear local minimum from 390 to 750 nm, and its place is only rough.", "The lowest plasmon is taken as the first energy at which ε₁ rises through zero with an ε₂ under 2, or under 5 if that zero is sharp. The strongest peak of energy loss can lie far higher. Over 8 eV ε₁ often grazes zero, so the plasmon can be many eV wide, and another zero could have counted. Its energy hasn't been tested against measurement."], "values": {"unscreened_plasma_energy_of_free_electrons_eV": 6.23, "least_unscreened_plasma_energy_over_polarisations_eV": 5.6, "polarisation_of_plasmon_and_onset": "along a", "lowest_plasmon_eV": 19.95, "interband_onset_eV": null, "reflectance_percent": {"450 nm": 43, "550 nm": 45, "633 nm": 65, "650 nm": 68}, "permittivity_at_633_nm": {"ε1": -8.5, "ε2": 9.6}, "dip_in_reflectance": {"wavelength_nm": 500, "reflectance_percent": 41}, "interband_ε2": {"0.5 eV": 88, "0.75 eV": 49, "1 eV": 38, "1.25 eV": 33, "1.5 eV": 19, "2 eV": 9.0, "3 eV": 13, "5 eV": 16}, "plasmonic_quality_−ε1/ε2_at_633_nm": 0.89, "colour_CIELAB": {"L*": 75, "a*": 11, "b*": 7, "C*": 13}, "sunlight_absorbed_by_an_opaque_piece_percent": 32, "daylight_through_a_10_nm_film_percent": 40, "width_of_hyperbolic_range_eV": 0.0, "absorption_of_a_small_sphere_in_water_um2_per_um3": {"400 to 700 nm": 19, "700 to 1350 nm": 3.1}, "mean_interband_ε2_from_800_to_2500_nm": 42}, "structure": {"cell": {"a": 3.354, "b": 4.805, "c": 9.402}, "sites": [["Hf", "2a", 0, 0, 0], ["Ta", "4j", 0.5, 0, 0.2633], ["Nb", "2c", 0.5, 0.5, 0]], "relaxed_in": "r²SCAN", "starting_structure": "a calculated one from the Alexandria database"}, "ground_state": {"method": "r²SCAN", "program": "dft", "energy_above_hull_meV_per_atom": 74, "magnetic_order": "none"}, "notes_on_the_results": {"notes": ["The free electrons' plasma energy is 6.23 eV (7.2 along a, 5.8 along b and 5.6 along c). The plasmon is given for light polarised along a, where the crystal conducts best. That polarisation's ε₁ first rises through zero at 2.41 eV, but with an ε₂ of 11 that is too damped to count as a plasmon. The lowest zero that is sharp, or has little loss, is the plasmon at 19.95 eV.", "Up to 8 eV, the mean ε₂ of the transitions between bands has a local peak of 17 at 5.1 eV. For light polarised along a, the ε₂ of the transitions between bands is already over 1 at 0.3 eV, the lowest energy that is looked at, so no onset is given. A clear window, in which it stays under 1 just above the plasmon, is looked for only where the plasmon lies under 5 eV.", "At 633 nm, depending on the polarisation, it reflects 61% along a, 65% along b and 68% along c, a contrast of 8 points by the unrounded values.", "Between 0.5 and 5 eV, a small sphere of it in water absorbs with its most prominent peak at 2.17 eV, where its cross-section for each volume is 24 μm² per μm³ and ε is −2.6 + 8.4i for the polarisation that absorbs most. By 5 eV that cross-section has risen further, to 32. The sphere's plasmon needs ε₁ near −3.5 and a small ε₂.", "From 4.90 eV to 5.08 eV, ε₁ is negative for one polarisation and positive for another, and that is the widest of several such stretches. But to count as hyperbolic it has to be larger in size than ε₂ in both, and no such range is 0.05 eV wide. Within that stretch it comes nearest at 4.95 eV, where ε is 0.60 + 15i along a, −0.01 + 16i along b and −0.81 + 17i along c."]}, "run_times": {"this_property": ["r²SCAN single point with independent-particle optics (4 atoms, 960 k-points, 480-point k-mesh for the optics, 77 bands, k·p interpolation between the k-points): 45 s on 4 vCPUs (AMD EPYC)."]}}